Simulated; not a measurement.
{"series": "dissociative adsorption, as the cover of the other sites changes (reaction: PH₃(g) → PH₂* + H*; crystal: Si; face: (001)-2×1; at the two atoms of one dimer (bare Si and bare Ge))", "what_changes": "the cover of the other sites", "about": "These values are gathered from the members' own records, and the series may have further members that aren't given here. A pair of members is compared in the methods that have both. The methods disagree on it if two put it in opposite orders, each by more than any stated margin, and it's otherwise too close to tell if one is within that margin. Signs are counted likewise. A percentage is null where the mean size is within the margin. Agreement between methods doesn't show that they're right.", "quantities": [{"quantity": "the barrier from the lowest earlier minimum on the surface to the saddle, in eV", "methods_and_checks": [{"for": ["H"], "about": "Plane-wave PAW DFT on slabs in the DFT code, with no zero-point terms. A learned potential proposed the structures, r²SCAN+rVV10 converged them, and any other method is a single point on those. This sort of step missed our check against measurements. Against 3 measured activation energies of hydrides' and HCl's sticking on Si(001) and Ge(001), with zero-point terms added and the lowest of our mechanisms for each, r²SCAN+rVV10 was off by 0.33 eV on average (98% of their mean size), and too low in each. On the same structures the error was 0.26 eV (77%) in HSE06-D3(BJ), 0.21 eV (62%) in rev-vdW-DF2, 0.19 eV (57%) in RPBE. An apparent activation energy of sticking is only a rough measure of the saddle's energy from the gas. RPBE has no dispersion term, so can put a state that dispersion binds, as it does a large adsorbed molecule, far too high. The methods' agreement is therefore also counted without it. A value “on a cluster” is a hybrid's on the slab, corrected to the named method on a cluster that is cut from it, and so isn't independent of that hybrid's."}, {"for": ["none"], "about": "Plane-wave PAW DFT on slabs in the DFT code, with no zero-point terms. A learned potential proposed the structures, r²SCAN+rVV10 converged them, and any other method is a single point on those. This sort of step missed our check against measurements. Against 3 measured activation energies of hydrides' and HCl's sticking on Si(001) and Ge(001), with zero-point terms added and the lowest of our mechanisms for each, r²SCAN+rVV10 was off by 0.33 eV on average (98% of their mean size), and too low in each. On the same structures the error was 0.26 eV (77%) in HSE06-D3(BJ), 0.21 eV (62%) in rev-vdW-DF2, 0.19 eV (57%) in RPBE. An apparent activation energy of sticking is only a rough measure of the saddle's energy from the gas. RPBE has no dispersion term, so can put a state that dispersion binds, as it does a large adsorbed molecule, far too high. The methods' agreement is therefore also counted without it."}], "members": [{"member": "H", "r²SCAN+rVV10": 0.7, "CCSD(T) on a cluster": 0.86, "HSE06-D3(BJ)": 0.8, "rev-vdW-DF2": 0.73, "RPBE": 0.72, "ωB97M-V": 0.99}, {"member": "none", "r²SCAN+rVV10": 0.87, "HSE06-D3(BJ)": 1.0, "rev-vdW-DF2": 0.89, "RPBE": 0.87}], "agreement": {"margin": 0.03, "all methods but CCSD(T) on a cluster and RPBE": {"on_each_member's_sign": {"agree": 2, "disagree": 0}, "on_each_pair's_order": {"agree": 1, "disagree": 0}}, "all methods": {"on_each_member's_sign": {"agree": 2, "disagree": 0}, "on_each_pair's_order": {"agree": 1, "disagree": 0}}, "HSE06-D3(BJ) against r²SCAN+rVV10": {"on_each_member's_sign": {"agree": 2, "disagree": 0}, "on_each_pair's_order": {"agree": 1, "disagree": 0}, "mean_difference": 0.115, "mean_absolute_difference_as_percent_of_the_mean_size": 14.6, "mean_absolute_difference_in_changes_between_members_as_percent_of_their_mean_size": 17.6}, "rev-vdW-DF2 against r²SCAN+rVV10": {"on_each_member's_sign": {"agree": 2, "disagree": 0}, "on_each_pair's_order": {"agree": 1, "disagree": 0}, "mean_difference": 0.025, "mean_absolute_difference_as_percent_of_the_mean_size": 3.2, "mean_absolute_difference_in_changes_between_members_as_percent_of_their_mean_size": 5.9}, "RPBE against r²SCAN+rVV10": {"on_each_member's_sign": {"agree": 2, "disagree": 0}, "on_each_pair's_order": {"agree": 1, "disagree": 0}, "mean_difference": 0.01, "mean_absolute_difference_as_percent_of_the_mean_size": 1.3, "mean_absolute_difference_in_changes_between_members_as_percent_of_their_mean_size": 11.8}}}, {"quantity": "the largest rise on the whole way from the reactants to the products, any desorption included, in eV", "methods_and_checks": [{"for": ["H"], "about": "Plane-wave PAW DFT on slabs in the DFT code, with no zero-point terms. A learned potential proposed the structures, r²SCAN+rVV10 converged them, and any other method is a single point on those. This sort of step missed our check against measurements. Against 3 measured activation energies of hydrides' and HCl's sticking on Si(001) and Ge(001), with zero-point terms added and the lowest of our mechanisms for each, r²SCAN+rVV10 was off by 0.33 eV on average (98% of their mean size), and too low in each. On the same structures the error was 0.26 eV (77%) in HSE06-D3(BJ), 0.21 eV (62%) in rev-vdW-DF2, 0.19 eV (57%) in RPBE. An apparent activation energy of sticking is only a rough measure of the saddle's energy from the gas. RPBE has no dispersion term, so can put a state that dispersion binds, as it does a large adsorbed molecule, far too high. The methods' agreement is therefore also counted without it. A value “on a cluster” is a hybrid's on the slab, corrected to the named method on a cluster that is cut from it, and so isn't independent of that hybrid's."}, {"for": ["none"], "about": "Plane-wave PAW DFT on slabs in the DFT code, with no zero-point terms. A learned potential proposed the structures, r²SCAN+rVV10 converged them, and any other method is a single point on those. This sort of step missed our check against measurements. Against 3 measured activation energies of hydrides' and HCl's sticking on Si(001) and Ge(001), with zero-point terms added and the lowest of our mechanisms for each, r²SCAN+rVV10 was off by 0.33 eV on average (98% of their mean size), and too low in each. On the same structures the error was 0.26 eV (77%) in HSE06-D3(BJ), 0.21 eV (62%) in rev-vdW-DF2, 0.19 eV (57%) in RPBE. An apparent activation energy of sticking is only a rough measure of the saddle's energy from the gas. RPBE has no dispersion term, so can put a state that dispersion binds, as it does a large adsorbed molecule, far too high. The methods' agreement is therefore also counted without it."}], "members": [{"member": "H", "r²SCAN+rVV10": 0.7, "CCSD(T) on a cluster": 0.86, "HSE06-D3(BJ)": 0.8, "rev-vdW-DF2": 0.73, "RPBE": 0.72, "ωB97M-V": 0.99}, {"member": "none", "r²SCAN+rVV10": 0.87, "HSE06-D3(BJ)": 1.0, "rev-vdW-DF2": 0.89, "RPBE": 0.87}], "agreement": {"margin": 0.03, "all methods but CCSD(T) on a cluster and RPBE": {"on_each_member's_sign": {"agree": 2, "disagree": 0}, "on_each_pair's_order": {"agree": 1, "disagree": 0}}, "all methods": {"on_each_member's_sign": {"agree": 2, "disagree": 0}, "on_each_pair's_order": {"agree": 1, "disagree": 0}}, "HSE06-D3(BJ) against r²SCAN+rVV10": {"on_each_member's_sign": {"agree": 2, "disagree": 0}, "on_each_pair's_order": {"agree": 1, "disagree": 0}, "mean_difference": 0.115, "mean_absolute_difference_as_percent_of_the_mean_size": 14.6, "mean_absolute_difference_in_changes_between_members_as_percent_of_their_mean_size": 17.6}, "rev-vdW-DF2 against r²SCAN+rVV10": {"on_each_member's_sign": {"agree": 2, "disagree": 0}, "on_each_pair's_order": {"agree": 1, "disagree": 0}, "mean_difference": 0.025, "mean_absolute_difference_as_percent_of_the_mean_size": 3.2, "mean_absolute_difference_in_changes_between_members_as_percent_of_their_mean_size": 5.9}, "RPBE against r²SCAN+rVV10": {"on_each_member's_sign": {"agree": 2, "disagree": 0}, "on_each_pair's_order": {"agree": 1, "disagree": 0}, "mean_difference": 0.01, "mean_absolute_difference_as_percent_of_the_mean_size": 1.3, "mean_absolute_difference_in_changes_between_members_as_percent_of_their_mean_size": 11.8}}}, {"quantity": "the saddle's energy from the gas, in eV", "methods_and_checks": [{"for": ["H"], "about": "Plane-wave PAW DFT on slabs in the DFT code, with no zero-point terms. A learned potential proposed the structures, r²SCAN+rVV10 converged them, and any other method is a single point on those. This sort of step missed our check against measurements. Against 3 measured activation energies of hydrides' and HCl's sticking on Si(001) and Ge(001), with zero-point terms added and the lowest of our mechanisms for each, r²SCAN+rVV10 was off by 0.33 eV on average (98% of their mean size), and too low in each. On the same structures the error was 0.26 eV (77%) in HSE06-D3(BJ), 0.21 eV (62%) in rev-vdW-DF2, 0.19 eV (57%) in RPBE. An apparent activation energy of sticking is only a rough measure of the saddle's energy from the gas. RPBE has no dispersion term, so can put a state that dispersion binds, as it does a large adsorbed molecule, far too high. The methods' agreement is therefore also counted without it. A value “on a cluster” is a hybrid's on the slab, corrected to the named method on a cluster that is cut from it, and so isn't independent of that hybrid's."}, {"for": ["none"], "about": "Plane-wave PAW DFT on slabs in the DFT code, with no zero-point terms. A learned potential proposed the structures, r²SCAN+rVV10 converged them, and any other method is a single point on those. This sort of step missed our check against measurements. Against 3 measured activation energies of hydrides' and HCl's sticking on Si(001) and Ge(001), with zero-point terms added and the lowest of our mechanisms for each, r²SCAN+rVV10 was off by 0.33 eV on average (98% of their mean size), and too low in each. On the same structures the error was 0.26 eV (77%) in HSE06-D3(BJ), 0.21 eV (62%) in rev-vdW-DF2, 0.19 eV (57%) in RPBE. An apparent activation energy of sticking is only a rough measure of the saddle's energy from the gas. RPBE has no dispersion term, so can put a state that dispersion binds, as it does a large adsorbed molecule, far too high. The methods' agreement is therefore also counted without it."}], "members": [{"member": "H", "r²SCAN+rVV10": -0.48, "CCSD(T) on a cluster": -0.26, "HSE06-D3(BJ)": -0.51, "rev-vdW-DF2": -0.33, "RPBE": 0.08, "ωB97M-V": -0.17}, {"member": "none", "r²SCAN+rVV10": -0.49, "HSE06-D3(BJ)": -0.48, "rev-vdW-DF2": -0.31, "RPBE": 0.12}], "agreement": {"margin": 0.03, "all methods but CCSD(T) on a cluster and RPBE": {"on_each_member's_sign": {"agree": 2, "disagree": 0}, "on_each_pair's_order": {"agree": 0, "disagree": 0, "too_close_to_tell": 1}}, "all methods": {"on_each_member's_sign": {"agree": 0, "disagree": 2}, "on_each_pair's_order": {"agree": 0, "disagree": 0, "too_close_to_tell": 1}}, "HSE06-D3(BJ) against r²SCAN+rVV10": {"on_each_member's_sign": {"agree": 2, "disagree": 0}, "on_each_pair's_order": {"agree": 0, "disagree": 0, "too_close_to_tell": 1}, "mean_difference": -0.01, "mean_absolute_difference_as_percent_of_the_mean_size": 4.1, "mean_absolute_difference_in_changes_between_members_as_percent_of_their_mean_size": null}, "rev-vdW-DF2 against r²SCAN+rVV10": {"on_each_member's_sign": {"agree": 2, "disagree": 0}, "on_each_pair's_order": {"agree": 0, "disagree": 0, "too_close_to_tell": 1}, "mean_difference": 0.165, "mean_absolute_difference_as_percent_of_the_mean_size": 34.0, "mean_absolute_difference_in_changes_between_members_as_percent_of_their_mean_size": null}, "RPBE against r²SCAN+rVV10": {"on_each_member's_sign": {"agree": 0, "disagree": 2}, "on_each_pair's_order": {"agree": 0, "disagree": 0, "too_close_to_tell": 1}, "mean_difference": 0.585, "mean_absolute_difference_as_percent_of_the_mean_size": 120.6, "mean_absolute_difference_in_changes_between_members_as_percent_of_their_mean_size": null}}}, {"quantity": "the adsorption energy, in eV", "methods_and_checks": [{"for": ["H"], "about": "Plane-wave PAW DFT on slabs in the DFT code, with no zero-point terms. A learned potential proposed the structures, r²SCAN+rVV10 converged them, and any other method is a single point on those. This sort of step missed our check against measurements. Against 3 measured activation energies of hydrides' and HCl's sticking on Si(001) and Ge(001), with zero-point terms added and the lowest of our mechanisms for each, r²SCAN+rVV10 was off by 0.33 eV on average (98% of their mean size), and too low in each. On the same structures the error was 0.26 eV (77%) in HSE06-D3(BJ), 0.21 eV (62%) in rev-vdW-DF2, 0.19 eV (57%) in RPBE. An apparent activation energy of sticking is only a rough measure of the saddle's energy from the gas. RPBE has no dispersion term, so can put a state that dispersion binds, as it does a large adsorbed molecule, far too high. The methods' agreement is therefore also counted without it. A value “on a cluster” is a hybrid's on the slab, corrected to the named method on a cluster that is cut from it, and so isn't independent of that hybrid's."}, {"for": ["none"], "about": "Plane-wave PAW DFT on slabs in the DFT code, with no zero-point terms. A learned potential proposed the structures, r²SCAN+rVV10 converged them, and any other method is a single point on those. This sort of step missed our check against measurements. Against 3 measured activation energies of hydrides' and HCl's sticking on Si(001) and Ge(001), with zero-point terms added and the lowest of our mechanisms for each, r²SCAN+rVV10 was off by 0.33 eV on average (98% of their mean size), and too low in each. On the same structures the error was 0.26 eV (77%) in HSE06-D3(BJ), 0.21 eV (62%) in rev-vdW-DF2, 0.19 eV (57%) in RPBE. An apparent activation energy of sticking is only a rough measure of the saddle's energy from the gas. RPBE has no dispersion term, so can put a state that dispersion binds, as it does a large adsorbed molecule, far too high. The methods' agreement is therefore also counted without it."}], "members": [{"member": "H", "r²SCAN+rVV10": -1.18, "CCSD(T) on a cluster": -1.13, "HSE06-D3(BJ)": -1.3, "rev-vdW-DF2": -1.06, "RPBE": -0.63, "ωB97M-V": -1.16}, {"member": "none", "r²SCAN+rVV10": -1.36, "HSE06-D3(BJ)": -1.48, "rev-vdW-DF2": -1.19, "RPBE": -0.75}], "agreement": {"margin": 0.03, "all methods but CCSD(T) on a cluster and RPBE": {"on_each_member's_sign": {"agree": 2, "disagree": 0}, "on_each_pair's_order": {"agree": 1, "disagree": 0}}, "all methods": {"on_each_member's_sign": {"agree": 2, "disagree": 0}, "on_each_pair's_order": {"agree": 1, "disagree": 0}}, "HSE06-D3(BJ) against r²SCAN+rVV10": {"on_each_member's_sign": {"agree": 2, "disagree": 0}, "on_each_pair's_order": {"agree": 1, "disagree": 0}, "mean_difference": -0.12, "mean_absolute_difference_as_percent_of_the_mean_size": 9.4, "mean_absolute_difference_in_changes_between_members_as_percent_of_their_mean_size": 0.0}, "rev-vdW-DF2 against r²SCAN+rVV10": {"on_each_member's_sign": {"agree": 2, "disagree": 0}, "on_each_pair's_order": {"agree": 1, "disagree": 0}, "mean_difference": 0.145, "mean_absolute_difference_as_percent_of_the_mean_size": 11.4, "mean_absolute_difference_in_changes_between_members_as_percent_of_their_mean_size": 27.8}, "RPBE against r²SCAN+rVV10": {"on_each_member's_sign": {"agree": 2, "disagree": 0}, "on_each_pair's_order": {"agree": 1, "disagree": 0}, "mean_difference": 0.58, "mean_absolute_difference_as_percent_of_the_mean_size": 45.7, "mean_absolute_difference_in_changes_between_members_as_percent_of_their_mean_size": 33.3}}}, {"quantity": "the reaction energy, in eV", "methods_and_checks": [{"for": ["H"], "about": "Plane-wave PAW DFT on slabs in the DFT code, with no zero-point terms. A learned potential proposed the structures, r²SCAN+rVV10 converged them, and any other method is a single point on those. This sort of step missed our check against measurements. Against 3 measured activation energies of hydrides' and HCl's sticking on Si(001) and Ge(001), with zero-point terms added and the lowest of our mechanisms for each, r²SCAN+rVV10 was off by 0.33 eV on average (98% of their mean size), and too low in each. On the same structures the error was 0.26 eV (77%) in HSE06-D3(BJ), 0.21 eV (62%) in rev-vdW-DF2, 0.19 eV (57%) in RPBE. An apparent activation energy of sticking is only a rough measure of the saddle's energy from the gas. RPBE has no dispersion term, so can put a state that dispersion binds, as it does a large adsorbed molecule, far too high. The methods' agreement is therefore also counted without it. A value “on a cluster” is a hybrid's on the slab, corrected to the named method on a cluster that is cut from it, and so isn't independent of that hybrid's."}, {"for": ["none"], "about": "Plane-wave PAW DFT on slabs in the DFT code, with no zero-point terms. A learned potential proposed the structures, r²SCAN+rVV10 converged them, and any other method is a single point on those. This sort of step missed our check against measurements. Against 3 measured activation energies of hydrides' and HCl's sticking on Si(001) and Ge(001), with zero-point terms added and the lowest of our mechanisms for each, r²SCAN+rVV10 was off by 0.33 eV on average (98% of their mean size), and too low in each. On the same structures the error was 0.26 eV (77%) in HSE06-D3(BJ), 0.21 eV (62%) in rev-vdW-DF2, 0.19 eV (57%) in RPBE. An apparent activation energy of sticking is only a rough measure of the saddle's energy from the gas. RPBE has no dispersion term, so can put a state that dispersion binds, as it does a large adsorbed molecule, far too high. The methods' agreement is therefore also counted without it."}], "members": [{"member": "H", "r²SCAN+rVV10": -2.12, "CCSD(T) on a cluster": -2.17, "HSE06-D3(BJ)": -2.19, "rev-vdW-DF2": -1.83, "RPBE": -1.45, "ωB97M-V": -2.2}, {"member": "none", "r²SCAN+rVV10": -1.95, "HSE06-D3(BJ)": -2.0, "rev-vdW-DF2": -1.65, "RPBE": -1.24}], "agreement": {"margin": 0.03, "all methods but CCSD(T) on a cluster and RPBE": {"on_each_member's_sign": {"agree": 2, "disagree": 0}, "on_each_pair's_order": {"agree": 1, "disagree": 0}}, "all methods": {"on_each_member's_sign": {"agree": 2, "disagree": 0}, "on_each_pair's_order": {"agree": 1, "disagree": 0}}, "HSE06-D3(BJ) against r²SCAN+rVV10": {"on_each_member's_sign": {"agree": 2, "disagree": 0}, "on_each_pair's_order": {"agree": 1, "disagree": 0}, "mean_difference": -0.06, "mean_absolute_difference_as_percent_of_the_mean_size": 2.9, "mean_absolute_difference_in_changes_between_members_as_percent_of_their_mean_size": 11.8}, "rev-vdW-DF2 against r²SCAN+rVV10": {"on_each_member's_sign": {"agree": 2, "disagree": 0}, "on_each_pair's_order": {"agree": 1, "disagree": 0}, "mean_difference": 0.295, "mean_absolute_difference_as_percent_of_the_mean_size": 14.5, "mean_absolute_difference_in_changes_between_members_as_percent_of_their_mean_size": 5.9}, "RPBE against r²SCAN+rVV10": {"on_each_member's_sign": {"agree": 2, "disagree": 0}, "on_each_pair's_order": {"agree": 1, "disagree": 0}, "mean_difference": 0.69, "mean_absolute_difference_as_percent_of_the_mean_size": 33.9, "mean_absolute_difference_in_changes_between_members_as_percent_of_their_mean_size": 23.5}}}]}